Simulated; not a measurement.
{"formula": "In2NpSbO8", "space_group": "Cmmm", "property": "electric field gradients and quadrupole couplings", "method": {"name": "r²SCAN", "program": "dft", "known_error": "In our tests on 74 crystals, none a known magnet or with a U, 83 quadrupole couplings lay typically 10% from the measured ones, but small ones can be far off, and in four salts with nearly degenerate d orbitals Fe's Mössbauer splittings were mostly 1.6 to 3 times too large."}, "notes": ["The gradients are for atoms at rest. Vzz is the tensor's principal value of largest size. A coupling is the size of eQVzz/h, for the isotope's tabulated quadrupole moment Q (Stone, IAEA, INDC(NDS)-0833, 2021). A site's number counts its element's sites in the structure's order.", "Spin–orbit coupling is left out, which can move the gradients at and beside In, Np and Sb. In our tests it moved some heavy elements' by next to nothing, and Bi's in Bi₂Se₃ by over half.", "The gradients are those of the magnetic state, whose order, uneven filling of the orbitals or slight distortion can give a site a gradient or an asymmetry that the structure's symmetry forbids. Where it makes a site's atoms differ, the largest is given. An NQR line leaves out the hyperfine field of that order, which would split it.", "The remaining notes are on the crystal's structure and ground state.", "A partly filled 5f shell has several states in r²SCAN, and a calculation can end in one that is up to 0.1 eV per atom above the lowest, with another gap and another ranking of the magnetic orders.", "The ground state's moments on neptunium are the spins alone, without the orbital moments that spin–orbit coupling brings. The real moments on neptunium, and their order, may be quite different, or they may vanish.", "r²SCAN puts the filled 5f levels of neptunium too high and the empty ones too low, so the real gap may be much wider than r²SCAN's, as it was by 1.5 to 2 eV in our tests of three dioxides.", "With spin–orbit coupling a gap in r²SCAN is usually too narrow, so it needn't be nearer the real one than the gap without.", "r²SCAN can choose the wrong magnetic order, or give one to a crystal that really has none."], "caution": "Some of these results are doubtful; see the notes after them.", "values": {"sites": {"In": {"Vzz_1e21_V_per_m2": 4.16, "asymmetry": 0.03, "isotope": "115In", "quadrupole_coupling_size_MHz": 77.7, "highest_NQR_line_MHz": 12.9}, "Np": {"Vzz_1e21_V_per_m2": null}, "Sb": {"Vzz_1e21_V_per_m2": -8.66, "asymmetry": 0.67, "Vzz_axis": "along a (towards a neighbouring O)", "isotope": "121Sb", "quadrupole_coupling_size_MHz": 114, "highest_NQR_line_MHz": 31.8}, "O1": {"Vzz_1e21_V_per_m2": -3.9, "asymmetry": 0.07, "isotope": "17O", "quadrupole_coupling_size_MHz": 2.41, "highest_NQR_line_MHz": 0.723}, "O2": {"Vzz_1e21_V_per_m2": -10.3, "asymmetry": 0.9, "isotope": "17O", "quadrupole_coupling_size_MHz": 6.4, "highest_NQR_line_MHz": 1.72}, "O3": {"Vzz_1e21_V_per_m2": 7.43, "asymmetry": 0.92, "isotope": "17O", "quadrupole_coupling_size_MHz": 4.6, "highest_NQR_line_MHz": 1.23}}}, "structure": {"cell": {"a": 6.723, "b": 6.865, "c": 6.757}, "sites": [["In", "4k", 0, 0, 0.2624], ["Np", "2b", 0.5, 0, 0], ["Sb", "2c", 0.5, 0, 0.5], ["O", "4g", 0.1973, 0, 0], ["O", "4h", 0.2088, 0, 0.5], ["O", "8n", 0, 0.3136, 0.2695]], "relaxed_in": "r²SCAN", "starting_structure": "a calculated one from the Alexandria database"}, "ground_state": {"method": "r²SCAN", "program": "dft", "energy_above_hull_meV_per_atom": 37, "magnetic_order": "antiferromagnetic"}, "notes_on_the_results": {"notes": ["In 10²¹ V/m², Vzz comes out as −70.6 (asymmetry 0.66) at Np. That isn't given as a value, since the f shell may be partly filled, and this calculation can't be relied on for which of its orbitals are filled.", "By Löwdin's projections, Sb's p orbital along the axis of Vzz holds 0.58 electrons, and the two across it 0.57 each on average. These counts move charge from anions to cations, so they compare only between sites with like neighbours, and to about 0.03 electron. In our tests an imbalance of under 0.2 electron followed the gradient poorly.", "Where the asymmetry is near 1, Vzz's sign and axis say little."]}, "run_times": {"this_property": ["r²SCAN single point with electric field gradients (24 atoms, 128 k-points, spin-polarised): 40 s on 16 vCPUs (Intel Xeon).", "r²SCAN single point (24 atoms, 128 k-points, spin-polarised): 29 s on 16 vCPUs (Intel Xeon).", "Together these used 18 vCPU-minutes."]}}